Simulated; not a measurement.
{"film": "amorphous In–Ga–Zn oxide (In:Ga:Zn = 10:1:1)", "defect": "one added H", "series": "Added H atoms in amorphous In–Ga–Zn oxide (In:Ga:Zn = 10:1:1), from site to site", "method": "Plane-wave PAW DFT in our DFT code, at the one k-point (¼, ¼, ¼) and at the film's own fixed lattice. r²SCAN found the structures, with the middle of a smooth cutoff at 330 eV in the searches and then at 540 eV. HSE06, DD-PBE0 and HISS are single points at those structures, at 510 eV. DD-PBE0 has 1/ε∞ = 0.25 of exact exchange, by the film's calculated ε∞, and HISS is a double range-separated hybrid. An even number of electrons was relaxed without spin, and then tested for a lower magnetic state in r²SCAN, but in the hybrids only at saddles with a narrow gap. \"HSE06, relaxed\" is no single point, but has each structure converged again in HSE06. At each charge DFT relaxed starting structures about the site, and for a full shell that stayed there a learned potential proposed more. The lowest form at the site was taken, which needn't be the lowest in the cell. Where hops were searched, it then settled, step by step, into any lower minimum that it reaches with its electrons kept, either over less than 0.2 eV or, if that minimum is no hop away, by a way no higher than its lowest hop. Values are for the settled form unless they say otherwise. H was searched throughout one sphere, of radius 3.5 Å about an O, so its forms lie at different places. At +1 it's a hydroxyl. At −1 it was searched as H⁻ on metal, and separately as a hydroxyl beside two electrons that metals trap within 4.2 Å of the H, and a level takes the lower of those in each method unless it says otherwise. That second search mostly began by drawing two metals together as the O between them made way. It had no learned potential, hops or settling, so how fast its form arises is unknown, and charge 0 wasn't started from it. A hop moves an O or H by over 1.5 Å to another site, or changes what an H is bonded to. It keeps any trapped electrons at every minimum and saddle on its way, and in r²SCAN has a barrier back of at least 0.15 eV. Its barrier is r²SCAN's highest saddle over the start, with no zero-point energy or correction for images. Where it has several, those within 0.1 eV of that one were tested too, and some lower ones, as where its prefactor is large. Its rate adds the waiting time over any of them that lengthens the wait by a quarter or more in some method. An untested one may still be the slowest. A rate is along that one way, and counts no time in any minimum but the start. A hop's end may fall further. A single hop may be undone, so these aren't the activation energies of diffusion. Climbing-image nudged elastic bands (NEBs) ran towards the likeliest neighbouring minima. A saddle was sought at each hump, and any that converged was relaxed down both sides, until saddles, or NEBs with no hump, joined the two ends, or a few rounds had run. The lowest hops found are given, with each sort of end in turn. Rates are from harmonic transition-state theory with quantum modes and no thermal expansion, times Skodje and Truhlar's tunnelling factor for a parabolic barrier. A prefactor is one saddle's rate divided by exp(−barrier/kT), so it includes the zero-point energy, which the barrier leaves out. Every method's rate has r²SCAN's prefactor, in which any other mode within 15 cm⁻¹ of zero counts as 15. The modes are the whole cell's, at the lower cutoff. Structures and charges are r²SCAN's. In, Ga and Zn count as bonded to O within 2.65, 2.35 and 2.5 Å, and to H within 2.45, 2.2 and 2.25. A bond to O is broken or made if it passes that by 0.15 Å on both sides. Coordinates are in Å from the O, the vacant site, the H or the middle of two H.", "film's_making": "The film is modelled by 7 cubic, periodic and stoichiometric cells of 177 atoms, with no surface and no hydrogen of their own. A learned potential cooled each from a melt, at 30 K/ps from 1,900 to 700 K, at no pressure. Most compositions were cooled more slowly, but those like this one then tend to crystallise. 1 more of this film's cells was dropped for beginning to crystallise. r²SCAN relaxed the cells to zero pressure, though a cube keeps a shear stress of about 1 GPa, and aged them: it put a vacancy (neutral, and +2) or a proton at each O, or a hydride beside each metal atom, relaxed, undid that and relaxed again, and kept any form that was over 0.04 eV lower with no O–O or metal–metal bond. A wider search can still find lower ones. A sputtered or ALD film isn't made so, and its structure may differ.", "known_errors": "At 34 sites r²SCAN's search was repeated with twice the effort and another seed. Of their 50 lowest barriers, 37 stayed within 0.05 eV. The rest moved by a median of 24%, and three several-fold, mostly as the defect began in another form. At the full cutoff and with opposite finite differences, 12 hops' r²SCAN prefactors moved by 0.08 of a decade (root mean square; 20%), but the harmonic approximation itself wasn't tested. Converged again in cells eight times as large, in r²SCAN at the lower cutoff, 61 barriers moved by 0.10 eV (root mean square; 12% of their mean), and most where the defect rearranges the film widely. Nine more had saddles whose filled level lay over r²SCAN's conduction edge or within 0.3 eV of it, and at least four of those ionised. Even with their electrons kept at the defect, the nine fell by 25% on average (17% in HSE06 at those structures), and two by over 75%. At the same structures, 31 r²SCAN barriers differed in VASP by 0.05 eV (root mean square; 6%). Against the RPA at the same structures, 36 barriers of defects with H were on average 12% lower in r²SCAN, and 7 to 8% in HSE06 and DD-PBE0, while HISS's scattered by 12%. For 24 of bare vacancies, the root mean square difference was 5% in HSE06 and DD-PBE0, 10% in r²SCAN and 14% in HISS. ", "lab_check": "We found no measurement of single hops in a film, or of H⁻'s, so only H⁺'s long-range diffusion was tested. For H⁺ in crystalline In₂O₃, HSE06's diffusivity at 450 °C was 6 times the measured one, within our bar of 30 times, but its activation energy was 44% (0.21 eV) too high, which misses our bar of 25%. In amorphous InGaZnO₄, HSE06's diffusivity (a geometric mean of eight cells) was off from four measured ones by a factor of 12 (from the logarithms' root mean square), within the bar of 30, being about 12 times too low at 100 °C and 19 times too high at 400. Its activation energy was 54% (0.44 eV) over the slope through those four, which misses the bar of 25%, and the other methods' were 46 to 68% over. The search was widened after the first comparison, in which HSE06 had a factor of 14 and 61%. The four are from one study, by way of a later paper's figure, of films rich in H whose ratio we took to be 1:1:1, and don't lie on one line: deuterium's slope up to 200 °C is 0.89 eV, and H's from 300 °C is 1.29. In crystalline ZnO, where we set no bar as measured slopes disagree, HSE06's diffusivity at 300 °C was about 85 times two measured ones, which traps may lower. Models of films' anneals and transistors' drift that were built on like calculations have missed their tests against measurements.", "cell": {"atoms": "In60 Ga6 Zn6 O105", "side_Å": 13.24, "film's_density_g/cm³": 6.57}, "site": "cell 3, site 114, an O that was chosen at random, apart from its cell's others", "charges": [{"charge": "+1", "start": {"hydrogen_is": "a hydroxyl", "hydrogen": [{"nearest_O_Å": 1.037, "next_O_Å": 1.43, "between_those_O_Å": 2.47, "nearest_O's_metals": "In at 2.10 Å (6 O), In at 2.20 Å (6 O), In at 2.27 Å (6 O)", "Bader_charge_e": 0.64}]}, "search": "32 relaxations at neighbouring places, 73 NEBs and 74 saddles", "hops": [{"hop": "the proton moves to another O", "saddles_on_the_way": 1, "H_moves_Å": [0.66], "film's_change": {"furthest_move": "O by 0.99 Å", "move_over_0.5_Å": "5 O", "bonds_broken": "1 In–O", "bonds_made": "3 In–O, 1 Ga–O and 1 Zn–O"}, "saddle": {"its_unstable_mode_moves_most": "O", "hydrogen": [{"nearest_O_Å": 0.972, "next_O_Å": 1.98, "between_those_O_Å": 2.77, "nearest_O's_metals": "In at 2.12 Å (5 O), In at 2.20 Å (5 O)", "Bader_charge_e": 0.61}], "moving_O's_metals": "In at 2.12 Å (5 O), In at 2.20 Å (5 O)", "atoms_within_3.5_Å_of_the_moving_O_xyz": "O 0.00 0.00 0.00; H 0.21 -0.95 -0.01; In -1.28 1.15 -1.25; In 0.54 1.53 1.48; O 0.40 2.56 -0.38; In -1.92 -0.88 1.67; O -1.57 1.15 1.92; O -1.17 -2.44 0.48; O 1.84 -2.06 0.19; In 2.25 -1.05 -1.56; O 0.25 -1.80 -2.44; O 1.76 0.30 2.57; O -2.62 -0.39 -1.83; In -1.68 -2.29 -1.55; O -0.45 1.27 -3.10; O 3.40 0.23 -0.10; O 2.04 0.68 -2.67", "imaginary_wavenumber_cm⁻¹": 198}, "end": {"hydrogen_is": "a hydroxyl", "hydrogen": [{"nearest_O_Å": 0.988, "next_O_Å": 1.74, "between_those_O_Å": 2.7, "nearest_O's_metals": "In at 2.17 Å (5 O), In at 2.26 Å (5 O), In at 2.36 Å (7 O)", "Bader_charge_e": 0.6}]}, "end_over_the_start_eV": {"r²SCAN": 0.19, "HSE06": 0.14, "DD-PBE0": 0.14, "HISS": 0.06}, "barrier_eV": {"r²SCAN": 0.4, "HSE06": 0.32, "DD-PBE0": 0.32, "HISS": 0.23}, "barrier's_range_across_methods": {"eV": 0.17, "percent_of_their_mean": 53}, "zero-point_change_eV": 0.0, "rates": {"100 °C": {"prefactor_THz": 12.0, "log10_of_the_rate_per_second": {"r²SCAN": 7.7, "HSE06": 8.7, "DD-PBE0": 8.8, "HISS": 10.0}, "range_in_decades": 2.3, "H's_rate_over_D's": 0.8}, "250 °C": {"prefactor_THz": 16.0, "log10_of_the_rate_per_second": {"r²SCAN": 9.3, "HSE06": 10.1, "DD-PBE0": 10.1, "HISS": 11.0}, "range_in_decades": 1.6, "H's_rate_over_D's": 0.9}, "400 °C": {"prefactor_THz": 19.0, "log10_of_the_rate_per_second": {"r²SCAN": 10.3, "HSE06": 10.9, "DD-PBE0": 10.9, "HISS": 11.5}, "range_in_decades": 1.3, "H's_rate_over_D's": 0.9}}}, {"hop": "the proton moves to another O", "saddles_on_the_way": 6, "H_moves_Å": [3.26], "film's_change": {"furthest_move": "In by 1.02 Å", "move_over_0.5_Å": "2 In and 3 O", "bonds_broken": "2 In–O", "bonds_made": "2 In–O, 1 Ga–O and 1 Zn–O"}, "saddle": {"its_unstable_mode_moves_most": "H", "hydrogen": [{"nearest_O_Å": 1.171, "next_O_Å": 1.3, "between_those_O_Å": 2.45, "nearest_O's_metals": "Ga at 1.88 Å (4 O), In at 2.17 Å (6 O), In at 2.55 Å (5 O)", "Bader_charge_e": 0.61}], "atoms_within_3.5_Å_of_the_moving_H_xyz": "H 0.00 0.00 0.00; O 0.68 -0.29 -0.91; O -0.76 0.00 1.06; In 1.24 -1.99 0.31; In -2.37 1.01 0.29; In 0.62 0.87 2.45; O 2.14 -0.35 1.69; Ga 2.28 0.43 -1.58; O -0.60 -2.70 -0.87; In -1.17 -1.40 -2.26; O 0.31 2.59 1.30; O -2.84 -0.57 -1.15; O -0.18 -2.65 1.72; O 2.83 1.78 -0.42", "imaginary_wavenumber_cm⁻¹": 862}, "end": {"hydrogen_is": "a hydroxyl", "hydrogen": [{"nearest_O_Å": 0.973, "next_O_Å": 2.46, "between_those_O_Å": 3.41, "nearest_O's_metals": "Ga at 1.90 Å (4 O), In at 2.21 Å (6 O)", "Bader_charge_e": 0.59}]}, "end_over_the_start_eV": {"r²SCAN": 0.71, "HSE06": 0.61, "DD-PBE0": 0.6, "HISS": 0.5}, "barrier_eV": {"r²SCAN": 1.06, "HSE06": 0.98, "DD-PBE0": 0.99, "HISS": 0.98}, "barrier's_range_across_methods": {"eV": 0.08, "percent_of_their_mean": 8}, "zero-point_change_eV": -0.11, "other_saddles_that_slow_it": [{"over_r²SCAN's_highest_eV": {"r²SCAN": -0.2, "HSE06": -0.05, "DD-PBE0": -0.07, "HISS": 0.02}, "imaginary_wavenumber_cm⁻¹": 136, "zero-point_change_eV": -0.04, "prefactor_THz": {"100 °C": 210.0, "250 °C": 230.0, "400 °C": 250.0}}, {"over_r²SCAN's_highest_eV": {"r²SCAN": -0.26, "HSE06": -0.07, "DD-PBE0": -0.08, "HISS": 0.06}, "imaginary_wavenumber_cm⁻¹": 848, "zero-point_change_eV": -0.15, "prefactor_THz": {"100 °C": 11000.0, "250 °C": 4900.0, "400 °C": 3300.0}}, {"over_r²SCAN's_highest_eV": {"r²SCAN": -0.27, "HSE06": -0.17, "DD-PBE0": -0.19, "HISS": -0.16}, "imaginary_wavenumber_cm⁻¹": 75, "zero-point_change_eV": -0.02, "prefactor_THz": {"100 °C": 81.0, "250 °C": 100.0, "400 °C": 120.0}}], "rates": {"100 °C": {"prefactor_THz": 2900.0, "log10_of_the_rate_per_second": {"r²SCAN": 1.2, "HSE06": 1.6, "DD-PBE0": 1.7, "HISS": 0.8}, "range_in_decades": 0.9, "H's_rate_over_D's": 3.2}, "250 °C": {"prefactor_THz": 1200.0, "log10_of_the_rate_per_second": {"r²SCAN": 4.9, "HSE06": 5.2, "DD-PBE0": 5.2, "HISS": 4.6}, "range_in_decades": 0.6, "H's_rate_over_D's": 2.2}, "400 °C": {"prefactor_THz": 760.0, "log10_of_the_rate_per_second": {"r²SCAN": 6.9, "HSE06": 7.1, "DD-PBE0": 7.1, "HISS": 6.7}, "range_in_decades": 0.4, "H's_rate_over_D's": 1.8}}, "notes": ["Its rates, and H's over D's (in r²SCAN), count the other saddles given too, while the barrier and the prefactor beside them are those of r²SCAN's highest alone. A height over it is from single points at both saddles, as the search left them, with spin tested only at a narrow gap."]}, {"hop": "the proton moves to another O", "saddles_on_the_way": 2, "at_the_highest": "H turns on its O", "H_moves_Å": [3.05], "film's_change": {"furthest_move": "In by 1.15 Å", "move_over_0.5_Å": "3 In and 3 O", "bonds_broken": "4 In–O", "bonds_made": "4 In–O, 1 Ga–O and 1 Zn–O"}, "saddle": {"its_unstable_mode_moves_most": "H", "hydrogen": [{"nearest_O_Å": 0.968, "next_O_Å": 2.0, "between_those_O_Å": 2.72, "nearest_O's_metals": "In at 2.20 Å (5 O), In at 2.22 Å (6 O), In at 2.64 Å (6 O)", "Bader_charge_e": 0.57}], "atoms_within_3.5_Å_of_the_moving_H_xyz": "H 0.00 0.00 0.00; O -0.60 0.57 -0.51; O 1.65 -0.97 -0.57; O 1.21 0.14 1.85; In 1.80 1.32 0.30; In -2.47 -0.18 0.36; In 0.05 -2.13 -1.37; O -1.78 -2.11 -0.32; In -0.13 1.75 -2.32; Ga 2.20 -1.59 1.18; O -2.00 -0.46 2.34; O -1.06 2.15 2.04; O 0.73 -2.41 2.08; O 1.42 2.90 -0.94; In -0.12 -0.83 3.32; O 1.68 0.87 -2.93", "imaginary_wavenumber_cm⁻¹": 248}, "end": {"hydrogen_is": "a hydroxyl", "hydrogen": [{"nearest_O_Å": 1.022, "next_O_Å": 1.54, "between_those_O_Å": 2.56, "nearest_O's_metals": "In at 2.17 Å (6 O), In at 2.20 Å (5 O), In at 2.27 Å (5 O)", "Bader_charge_e": 0.62}]}, "end_over_the_start_eV": {"r²SCAN": 0.62, "HSE06": 0.48, "DD-PBE0": 0.48, "HISS": 0.36}, "barrier_eV": {"r²SCAN": 1.27, "HSE06": 1.16, "DD-PBE0": 1.16, "HISS": 1.11}, "barrier's_range_across_methods": {"eV": 0.17, "percent_of_their_mean": 14}, "zero-point_change_eV": 0.01, "rates": {"100 °C": {"prefactor_THz": 40.0, "log10_of_the_rate_per_second": {"r²SCAN": -3.6, "HSE06": -2.0, "DD-PBE0": -2.1, "HISS": -1.3}, "range_in_decades": 2.3, "H's_rate_over_D's": 0.9}, "250 °C": {"prefactor_THz": 58.0, "log10_of_the_rate_per_second": {"r²SCAN": 1.5, "HSE06": 2.6, "DD-PBE0": 2.6, "HISS": 3.1}, "range_in_decades": 1.6, "H's_rate_over_D's": 0.9}, "400 °C": {"prefactor_THz": 73.0, "log10_of_the_rate_per_second": {"r²SCAN": 4.3, "HSE06": 5.2, "DD-PBE0": 5.2, "HISS": 5.6}, "range_in_decades": 1.3, "H's_rate_over_D's": 1.0}}}], "notes": ["At the start, relaxing in HSE06 led to another structure, with a move of 0.5 Å, so that has no value."]}, {"charge": "−1", "start": {"hydrogen_is": "H on metal", "hydrogen": [{"nearest_O_Å": 2.53, "its_metals": "In at 1.80 Å (4 O)", "Bader_charge_e": -0.41}]}, "search": "22 relaxations at neighbouring places, 14 NEBs and 21 saddles", "ionising": "It can give electrons to the conduction band, as it becomes a hydroxyl. In r²SCAN the lowest such way found has its top 0.73 eV over the start. That is only an upper bound, and has no rate, since the band lies well over its true edge at this k-point.", "hops": [{"hop": "H moves among the metals", "saddles_on_the_way": 1, "H_moves_Å": [3.3], "film's_change": {"furthest_move": "O by 0.45 Å"}, "saddle": {"its_unstable_mode_moves_most": "H", "hydrogen": [{"nearest_O_Å": 2.07, "its_metals": "In at 1.69 Å (3 O)", "Bader_charge_e": -0.24}], "atoms_within_3.5_Å_of_the_moving_H_xyz": "H 0.00 0.00 0.00; In -1.01 -0.56 1.23; O 1.11 0.26 -1.73; O 1.69 0.46 1.64; In 2.35 0.88 -0.26; O -2.68 0.04 0.05; O -0.87 -2.02 -1.82; O -1.60 1.36 -2.23; In 1.21 -1.73 -2.34; Zn -2.45 2.04 -0.47; In -2.35 -0.61 -2.16; O -1.49 -2.53 1.49", "imaginary_wavenumber_cm⁻¹": 129}, "end": {"hydrogen_is": "H on metal", "hydrogen": [{"nearest_O_Å": 2.504, "its_metals": "Zn at 1.80 Å (4 O), In at 1.83 Å (4 O)", "Bader_charge_e": -0.39}]}, "end_over_the_start_eV": {"r²SCAN": 0.1, "HSE06": 0.21, "DD-PBE0": 0.22, "HISS": 0.33, "HSE06, relaxed": 0.21}, "barrier_eV": {"r²SCAN": 0.39, "HSE06": 0.29, "DD-PBE0": 0.29, "HISS": 0.2, "HSE06, relaxed": 0.28}, "barrier's_range_across_methods": {"eV": 0.19, "percent_of_their_mean": 66}, "zero-point_change_eV": 0.02, "rates": {"100 °C": {"prefactor_THz": 1.6, "log10_of_the_rate_per_second": {"r²SCAN": 6.9, "HSE06": 8.4, "DD-PBE0": 8.3, "HISS": 9.5, "HSE06, relaxed": 8.4}, "range_in_decades": 2.6, "H's_rate_over_D's": 1.1}, "250 °C": {"prefactor_THz": 2.1, "log10_of_the_rate_per_second": {"r²SCAN": 8.5, "HSE06": 9.6, "DD-PBE0": 9.5, "HISS": 10.4, "HSE06, relaxed": 9.6}, "range_in_decades": 1.8, "H's_rate_over_D's": 1.1}, "400 °C": {"prefactor_THz": 2.3, "log10_of_the_rate_per_second": {"r²SCAN": 9.4, "HSE06": 10.2, "DD-PBE0": 10.2, "HISS": 10.9, "HSE06, relaxed": 10.3}, "range_in_decades": 1.4, "H's_rate_over_D's": 1.2}}, "notes": ["In HISS there is little or no barrier back, so the end wouldn't last."]}, {"hop": "H moves among the metals", "saddles_on_the_way": 1, "H_moves_Å": [3.62], "film's_change": {"furthest_move": "O by 0.59 Å", "move_over_0.5_Å": "1 O and 1 In", "bonds_broken": "3 In–O", "bonds_made": "4 In–O"}, "saddle": {"its_unstable_mode_moves_most": "H", "hydrogen": [{"nearest_O_Å": 2.204, "its_metals": "In at 1.84 Å (4 O), In at 2.07 Å (4 O)", "Bader_charge_e": -0.41}], "atoms_within_3.5_Å_of_the_moving_H_xyz": "H 0.00 0.00 0.00; In -0.81 1.03 -1.29; In 0.53 1.08 1.68; O 0.02 -0.90 2.01; O 0.40 -0.47 -2.25; O -1.06 2.07 0.77; O 1.90 1.76 -1.13; In 0.15 -2.46 -1.69; In -1.99 -1.74 1.69; O -1.06 -3.04 0.04; In 2.63 -0.07 -2.01; O -2.92 1.06 -1.49", "imaginary_wavenumber_cm⁻¹": 236}, "end": {"hydrogen_is": "H on metal", "hydrogen": [{"nearest_O_Å": 2.501, "its_metals": "In at 1.90 Å (4 O), In at 1.98 Å (6 O)", "Bader_charge_e": -0.46}]}, "end_over_the_start_eV": {"r²SCAN": 0.39, "HSE06": 0.49, "DD-PBE0": 0.49, "HISS": 0.57, "HSE06, relaxed": 0.52}, "barrier_eV": {"r²SCAN": 0.96, "HSE06": 0.97, "DD-PBE0": 0.98, "HISS": 1.01, "HSE06, relaxed": 1.0}, "barrier's_range_across_methods": {"eV": 0.06, "percent_of_their_mean": 6}, "zero-point_change_eV": 0.0, "rates": {"100 °C": {"prefactor_THz": 1.6, "log10_of_the_rate_per_second": {"r²SCAN": -0.7, "HSE06": -0.9, "DD-PBE0": -1.0, "HISS": -1.5, "HSE06, relaxed": -1.3}, "range_in_decades": 0.8, "H's_rate_over_D's": 1.2}, "250 °C": {"prefactor_THz": 1.7, "log10_of_the_rate_per_second": {"r²SCAN": 3.0, "HSE06": 2.9, "DD-PBE0": 2.8, "HISS": 2.5, "HSE06, relaxed": 2.6}, "range_in_decades": 0.5, "H's_rate_over_D's": 1.2}, "400 °C": {"prefactor_THz": 1.8, "log10_of_the_rate_per_second": {"r²SCAN": 5.1, "HSE06": 5.0, "DD-PBE0": 4.9, "HISS": 4.7, "HSE06, relaxed": 4.7}, "range_in_decades": 0.4, "H's_rate_over_D's": 1.2}}}]}], "note_on_the_runs": "A run of rough relaxations has up to four, with the time of all and the steps of the longest.", "run_times": ["rough r²SCAN relaxations of a search, in our DFT code, 16 runs (178 atoms): 84 to 637 s each on 8 vCPUs (AMD EPYC, Intel Xeon).", "rough r²SCAN bands, with their saddles and descents, in our DFT code, 87 runs (178 atoms): 99 to 2,661 s each on 8 vCPUs (AMD EPYC, Intel Xeon).", "r²SCAN saddle search and single point, in our DFT code, 6 runs (178 atoms): 238 to 391 s each on 8 vCPUs (AMD EPYC).", "single points in HSE06, DD-PBE0, HISS, with the search for lower states, in our DFT code (178 atoms): 84 s on one H100.", "HSE06 saddle search and single point, in our DFT code (178 atoms): 34 s on one H100.", "r²SCAN relaxation and single point, in our DFT code, 5 runs (178 atoms): 224 to 333 s each on 8 vCPUs (AMD EPYC, Intel Xeon).", "single points in HSE06, DD-PBE0, HISS, with the search for lower states, in our DFT code, 9 runs (178 atoms): 39 to 50 s each on one H200.", "HSE06 relaxation and single point, in our DFT code, 5 runs (178 atoms): 22 to 25 s each on one H200.", "the whole cell's rough r²SCAN force constants, by finite differences, in our DFT code, 6 runs (178 atoms): 199 to 252 s each on one H200.", "the whole cell's rough r²SCAN force constants, by finite differences, in our DFT code, 5 runs (178 atoms): 243 to 301 s each on one H100.", "HSE06 saddle search and single point, in our DFT code, 4 runs (178 atoms): 30 to 35 s each on one H200.", "single points in r²SCAN, HSE06, DD-PBE0, HISS, with the search for lower states, in our DFT code, 6 runs (178 atoms): 42 to 67 s each on one H100."]}